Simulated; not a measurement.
{"step": "CH2N* → CH2* + N*", "face": "Ni(111)", "about": "Part of a network of reactions for the thermal atomic layer deposition of Ni on itself. The slab was cut from the crystal at rev-vdW-DF2's lattice (a = 3.497 Å), and is 6.1 Å thick, with its lowest 50% of atoms held. It's a magnet in rev-vdW-DF2, with up to 0.7 μB on an atom, and the learned potentials that proposed its structures take no spin. In rev-vdW-DF2's tests of this slab with Cl, CO and an adatom, a finer k-mesh than the energies' moved an energy of adsorption by up to 0.01 eV (0.8%), a wider cell (where the site was the same) by 0.007 eV (0.4%), and more held layers by 0.01 eV (0.6%), where the percentages are of those energies' mean size. r²SCAN+rVV10 makes the clean slab a stronger magnet than rev-vdW-DF2 does (0.81 μB an atom against 0.65), and can stand apart on it: counted from CH₄ and H₂, it puts a C atom 0.48 eV higher, against at most 0.13 on the pure metals without spin.", "method": "Plane-wave PAW DFT in our DFT code. rev-vdW-DF2 made the structures and vibrations, from starts that learned potentials proposed, and r²SCAN+rVV10, optB88-vdW and RPBE are single points on those structures. optB88-vdW is close kin to rev-vdW-DF2, so their agreement shows little, and RPBE has no dispersion, so it binds large fragments too weakly. A star marks what is adsorbed. Each fragment is alone in its cell on a clean face, where a film that grows is crowded and rough. Energies are electronic, with no zero-point energy unless they say so. The slab is Ni64, with its lowest 32 atoms held, in a cell of 0.85 nm² by 22.5 Å, with a dipole correction. Its k-mesh is 2×2 shifted for structures and 3×3 shifted for energies, which are extrapolated from a Gaussian smearing of 0.2 eV. Each energy had a search for lower electronic states. rev-vdW-DF2's also tested for a magnet, and the other methods have spin only where it found one. Wavenumbers are with the slab held still, so by the reduced mass the stretch of a bond to one of its atoms is too low, by up to about half where that atom is much the lighter. Reactants and products are each at their lowest found, and apart, from runs that aren't among those timed here. Atoms count as bonded within 1.22 times the sum of their covalent radii plus 0.1 Å, and hollows of different stacking aren't told apart.", "search": "The learned potential PET-MAD began 18 scans and 40 guesses with the bonds half made, and refined the lowest, which it also tried at 24 other places. Another learned potential climbed from 32 copies of the lowest tops. DFT tried 3 of the lowest paths, and a lower one may exist. Moves between sites and conformers are taken to be faster than the step. One calculator jumped between all these structures, which is the likely cause of any warning on its trajectory's energy.", "known_errors": ["Against 15 barriers of small molecules on Ru, Rh, Ir and NiAl, derived from measurements (three are those of functionals that match molecular beams, one of them RPBE), the mean absolute error was 0.41 eV (46% of the mean size) in rev-vdW-DF2, 0.50 (55%) in r²SCAN+rVV10, 0.35 (39%) in optB88-vdW and 0.16 (18%) in RPBE. On average rev-vdW-DF2 put the 7 from the gas 0.56 eV (77%) too low, the 5 splittings on the surface 0.29 eV (31%) too low and the 3 recombinations 0.28 eV (22%) too high. In rev-vdW-DF2, 29 differences between them of over 0.2 eV (0.87 on average) were 58% off, and 86% had the right sign. So rev-vdW-DF2 missed our pass mark (0.2 eV and 25%, with differences under 50% off and 85% right in sign). RPBE met it. Trends between faces are barely tested. No measured case had a halogen, a precursor or a large ligand, or was on Mo or a silicide.", "A random 162 steps were searched again on PET-MAD alone, about three times as hard and from another seed. In rev-vdW-DF2 its top was over 0.1 eV lower (about 14% of a typical barrier) in 24, and that much higher in 11. Only 10 of the lower ones were converged saddles that lead to the products, and those were at most 0.5 eV lower.", "As a test of the program alone, VASP made r²SCAN+rVV10 single points on the same structures for 1099 steps of smaller fragments without spin. Its barriers differed from our DFT code's by a mean 0.004 eV (0.6% of their mean size), and by at most 0.03."], "outcome": "The top is a saddle that was converged on DFT's forces, with a negative curvature along its mode. DFT relaxations from its two sides gave the structures before and after it. Those could stop at 0.05 eV/Å, so either may be a shelf and no true minimum.", "top_above_the_reactants_eV": {"rev-vdW-DF2": 1.45, "r²SCAN+rVV10": 1.57, "optB88-vdW": 1.51, "RPBE": 1.54, "range": "0.12 eV, 8% of their mean size (0.12 eV without RPBE)"}, "reaction_energy_eV": {"rev-vdW-DF2": 0.33, "r²SCAN+rVV10": 0.47, "optB88-vdW": 0.39, "RPBE": 0.43, "range": "0.14 eV, 35% of their mean size (0.14 eV without RPBE)", "signs": "agree"}, "rates": {"about": "By transition-state theory, at kT/h over the highest in free energy of the top and the two sides, with no tunnelling, diffusion or count of equivalent paths. Where two fragments meet, a constant is per site, and is to be multiplied by both coverages. The adsorbate's atoms vibrate harmonically on a rigid slab, with imaginary modes and those under 50 cm⁻¹ raised to that, which understates the entropy of what is loosely bound.", "°C": [200, 300, 400], "forward": {"rev-vdW-DF2_zero_point_change_to_the_top_eV": -0.12, "rev-vdW-DF2_prefactor_over_the_top_at_300_°C_per_s": "6.2e+12", "log10_rate_constant_per_s": {"rev-vdW-DF2": [-1.4, 1.1, 2.9], "r²SCAN+rVV10": [-2.8, 0.0, 1.9], "optB88-vdW": [-2.1, 0.5, 2.4], "RPBE": [-2.4, 0.3, 2.2], "range": [1.4, 1.1, 1.0], "range_without_RPBE": [1.4, 1.1, 1.0]}}, "backward": {"rev-vdW-DF2_zero_point_change_to_the_top_eV": 0.0, "rev-vdW-DF2_prefactor_over_the_top_at_300_°C_per_s": "8.7e+12", "log10_rate_constant_per_s": {"rev-vdW-DF2": [1.0, 3.1, 4.6], "r²SCAN+rVV10": [1.1, 3.2, 4.7], "optB88-vdW": [0.9, 3.1, 4.6], "RPBE": [1.1, 3.2, 4.7], "range": [0.2, 0.1, 0.1], "range_without_RPBE": [0.2, 0.1, 0.1]}}}, "in_rev-vdW-DF2": {"apart": {"CH2N*": "C to 1 Ni; N to 3 Ni", "CH2*": "C to 3 Ni; H to 1 Ni", "N*": "N to 3 Ni"}, "along_the_path": {"before": {"eV_against_the_top_on_the_structures_mesh": -1.43, "parting_C1–N4_Å": 1.34, "bonded": "C to 1 Ni; N to 3 Ni"}, "top": {"eV_against_the_top_on_the_structures_mesh": 0.0, "parting_C1–N4_Å": 1.9, "bonded": "C to 3 Ni; N to 3 Ni"}, "after": {"eV_against_the_top_on_the_structures_mesh": -0.91, "parting_C1–N4_Å": 2.86, "bonded": "C to 3 Ni; H to 1 Ni; N to 3 Ni"}}, "at_the_top": {"bonds_to_the_slab_Å": {"C1–Ni(s)": [1.93, 2.02, 2.28], "N4–Ni(s)": [1.79, 1.82, 1.86]}, "own_bonds_Å": {"C1–H2": 1.12, "C1–H3": 1.1}, "bader_charge_e": -0.9, "bader_charges_e": {"C1": -0.29, "H2": 0.07, "H3": 0.09, "N4": -0.76}, "work_function_eV": {"clean": 5.33, "with_it": 5.07}, "d_band_centre_of_the_bonded_atoms_when_clean_eV": -1.46, "moment_of_the_cell_μB": {"clean": 41.45, "with_it": 39.74}, "largest_move_of_a_slab_atom_Å": 0.19, "wavenumbers_cm-1": "492i 254 293 413 466 504 535 721 865 1319 2705 3009", "structure_Å": "C1 0.00 0.00 1.48; H2 0.00 -1.05 1.89; H3 -0.20 0.68 2.32; N4 1.88 0.01 1.16; Ni(s) -0.44 -1.37 0.06; Ni(s) -1.63 0.79 0.10; Ni(s) 0.81 0.87 -0.04; Ni(s) 2.09 -1.39 0.05; Ni(s) 3.25 0.79 0.18"}}, "run_times": ["a search for a fragment's poses with the learned potential PET-MAD (68 atoms): 211 s on 16 vCPUs (Intel Xeon).", "a search for a step's saddles with the learned potential PET-MAD (68 atoms): 910 s on 16 vCPUs (AMD EPYC).", "rev-vdW-DF2 search for a saddle and its ends in our DFT code, with the learned potential PET-MAD choosing the steps (68 atoms): 1,018 s on 16 vCPUs (AMD EPYC).", "rev-vdW-DF2 relaxation of a slab in our DFT code (64 atoms): 78 s on 16 vCPUs (AMD EPYC).", "rev-vdW-DF2 single point on a slab in our DFT code, with a search for lower electronic states, 3 runs (64 to 68 atoms): 145 to 182 s each on 16 vCPUs (AMD EPYC, Intel Xeon).", "r²SCAN+rVV10 single point on a slab in our DFT code, with a search for lower electronic states, 2 runs (64 to 68 atoms): 411 to 550 s each on 16 vCPUs (AMD EPYC, Intel Xeon).", "optB88-vdW single point on a slab in our DFT code, with a search for lower electronic states, 2 runs (64 to 68 atoms): 158 to 224 s each on 16 vCPUs (AMD EPYC, Intel Xeon).", "RPBE single point on a slab in our DFT code, with a search for lower electronic states, 2 runs (64 to 68 atoms): 169 to 316 s each on 16 vCPUs (Intel Xeon).", "searches for saddles and their ends with a learned potential, and not DFT (68 atoms): 14 s on one shared H100.", "rev-vdW-DF2 force constants of an adsorbate by finite differences in our DFT code (68 atoms): 607 s on 16 vCPUs (Intel Xeon)."]}